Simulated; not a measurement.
{"formula": "C18H16MnN5O4", "space_group": "P-1", "property": "electric field gradients and quadrupole couplings", "method": {"name": "r²SCAN+rVV10", "program": "dft", "known_error": "In our tests on 74 crystals, none a known magnet or with a U, 83 quadrupole couplings lay typically 10% from the measured ones, but small ones can be far off, and in four salts with nearly degenerate d orbitals Fe's Mössbauer splittings were mostly 1.6 to 3 times too large."}, "notes": ["The gradients are for atoms at rest. Vzz is the tensor's principal value of largest size. A coupling is the size of eQVzz/h, for the isotope's tabulated quadrupole moment Q (Stone, IAEA, INDC(NDS)-0833, 2021). A site's number counts its element's sites in the structure's order.", "The gradients are those of the magnetic state, whose order, uneven filling of the orbitals or slight distortion can give a site a gradient or an asymmetry that the structure's symmetry forbids. Where it makes a site's atoms differ, the largest is given. An NQR line leaves out the hyperfine field of that order, which would split it.", "Our tests had no ²H, and no ¹⁴N in a molecule. Where water or a CH₃, NH₃ or NH₄ group turns, a measured coupling is an average, and can be far smaller.", "The remaining notes are on the crystal's structure and ground state.", "r²SCAN makes azides too stable beside N₂. So an azide can seem stable though the real one would release energy by giving off N₂.", "Without a U, the gap in r²SCAN+rVV10 of a compound with moments on an open d shell can be several times too narrow.", "r²SCAN+rVV10 can choose the wrong magnetic order, or give one to a crystal that really has none."], "caution": "Some of these results are doubtful; see the notes after them.", "values": {"sites": {"Mn": {"Vzz_1e21_V_per_m2": -2.18, "asymmetry": 0.93, "Vzz_axis": "at 52° to its shortest bond (to O)", "isotope": "55Mn", "quadrupole_coupling_size_MHz": 17.4, "highest_NQR_line_MHz": 4.66}, "C1": {"Vzz_1e21_V_per_m2": -3.47, "asymmetry": 0.41}, "C2": {"Vzz_1e21_V_per_m2": -1.19, "asymmetry": 0.29}, "C3": {"Vzz_1e21_V_per_m2": 3.31, "asymmetry": 0.25}, "C4": {"Vzz_1e21_V_per_m2": 3.24, "asymmetry": 0.42}, "C5": {"Vzz_1e21_V_per_m2": 5.21, "asymmetry": 0.22}, "C6": {"Vzz_1e21_V_per_m2": -3.11, "asymmetry": 0.6}, "C7": {"Vzz_1e21_V_per_m2": 2.21, "asymmetry": 0.18}, "C8": {"Vzz_1e21_V_per_m2": 2.21, "asymmetry": 0.34}, "C9": {"Vzz_1e21_V_per_m2": 3.36, "asymmetry": 0.17}, "O1": {"Vzz_1e21_V_per_m2": 16.0, "asymmetry": 0.65, "isotope": "17O", "quadrupole_coupling_size_MHz": 9.9, "highest_NQR_line_MHz": 2.78}, "O2": {"Vzz_1e21_V_per_m2": 13.0, "asymmetry": 0.33, "isotope": "17O", "quadrupole_coupling_size_MHz": 8.03, "highest_NQR_line_MHz": 2.36}, "N1": {"Vzz_1e21_V_per_m2": -0.93, "asymmetry": 0.07, "isotope": "14N", "quadrupole_coupling_size_MHz": 0.459, "highest_NQR_line_MHz": 0.352}, "N2": {"Vzz_1e21_V_per_m2": 4.53, "asymmetry": 0.2, "isotope": "14N", "quadrupole_coupling_size_MHz": 2.24, "highest_NQR_line_MHz": 1.79}, "N3": {"Vzz_1e21_V_per_m2": 4.18, "asymmetry": 0.3, "isotope": "14N", "quadrupole_coupling_size_MHz": 2.07, "highest_NQR_line_MHz": 1.71}, "H1": {"Vzz_1e21_V_per_m2": 2.69, "asymmetry": 0.04, "isotope": "2H", "quadrupole_coupling_size_MHz": 0.186, "highest_NQR_line_MHz": 0.141}, "H2": {"Vzz_1e21_V_per_m2": 2.83, "asymmetry": 0.06, "isotope": "2H", "quadrupole_coupling_size_MHz": 0.195, "highest_NQR_line_MHz": 0.149}, "H3": {"Vzz_1e21_V_per_m2": 2.74, "asymmetry": 0.06, "isotope": "2H", "quadrupole_coupling_size_MHz": 0.19, "highest_NQR_line_MHz": 0.145}, "H4": {"Vzz_1e21_V_per_m2": 2.97, "asymmetry": 0.08, "isotope": "2H", "quadrupole_coupling_size_MHz": 0.205, "highest_NQR_line_MHz": 0.158}, "H5": {"Vzz_1e21_V_per_m2": 2.68, "asymmetry": 0.04, "isotope": "2H", "quadrupole_coupling_size_MHz": 0.185, "highest_NQR_line_MHz": 0.141}, "H6": {"Vzz_1e21_V_per_m2": 2.72, "asymmetry": 0.06, "isotope": "2H", "quadrupole_coupling_size_MHz": 0.188, "highest_NQR_line_MHz": 0.144}, "H7": {"Vzz_1e21_V_per_m2": 2.74, "asymmetry": 0.07, "isotope": "2H", "quadrupole_coupling_size_MHz": 0.189, "highest_NQR_line_MHz": 0.145}, "H8": {"Vzz_1e21_V_per_m2": 2.9, "asymmetry": 0.05, "isotope": "2H", "quadrupole_coupling_size_MHz": 0.201, "highest_NQR_line_MHz": 0.153}}}, "structure": {"cell": {"a": 6.226, "b": 6.582, "c": 11.727, "alpha": 79.23, "beta": 82.77, "gamma": 60.38}, "sites": [["Mn", "1a", 0, 0, 0], ["C", "2i", 0.018, 0.9569, 0.7533], ["C", "2i", 0.1428, 0.0946, 0.7168], ["C", "2i", 0.1814, 0.158, 0.5979], ["C", "2i", 0.1542, 0.2525, 0.1407], ["C", "2i", 0.1719, 0.2484, 0.2702], ["C", "2i", 0.2376, 0.1567, 0.801], ["C", "2i", 0.3122, 0.2789, 0.5611], ["C", "2i", 0.3731, 0.2776, 0.761], ["C", "2i", 0.4093, 0.3366, 0.6436], ["O", "2i", 0.0394, 0.1233, 0.3283], ["O", "2i", 0.2124, 0.1025, 0.9133], ["N", "1e", 0.5, 0.5, 0], ["N", "2i", 0.0421, 0.1018, 0.1408], ["N", "2i", 0.3266, 0.6272, 0.0529], ["H", "2i", 0.0358, 0.4293, 0.0964], ["H", "2i", 0.1077, 0.1093, 0.5351], ["H", "2i", 0.0795, 0.4223, 0.2972], ["H", "2i", 0.3409, 0.3257, 0.4692], ["H", "2i", 0.3333, 0.1805, 0.0942], ["H", "2i", 0.36, 0.1476, 0.3002], ["H", "2i", 0.4513, 0.319, 0.8252], ["H", "2i", 0.5155, 0.4285, 0.6155]], "relaxed_in": "r²SCAN+rVV10", "starting_structure": "a measured one from the Crystallography Open Database"}, "ground_state": {"method": "r²SCAN+rVV10", "program": "dft", "energy_above_hull_meV_per_atom": 254, "magnetic_order": "antiferromagnetic"}, "notes_on_the_results": {"notes": ["By Löwdin's projections, Mn's d orbitals hold 5.07 electrons, and dxy + dx²−y² − (dxz + dyz)/2 − dz² is +0.07, with z along the axis of Vzz. These counts move charge from anions to cations, so they compare only between sites with like neighbours, and to about 0.03 electron. A positive imbalance makes Vzz more positive, but uneven p orbitals, which aren't counted, often outweigh it.", "Where the asymmetry is near 1, Vzz's sign and axis say little.", "The remaining notes are on the crystal's structure and ground state.", "Its volume ends 6% smaller than in the measured structure from which it began. The calculation leaves out thermal and zero-point expansion."]}, "run_times": {"this_property": ["r²SCAN+rVV10 single point with electric field gradients (88 atoms, 54 k-points, spin-polarised): 81 s on 16 vCPUs (AMD EPYC).", "r²SCAN+rVV10 single point (88 atoms, 54 k-points, spin-polarised): 2.1 min on 16 vCPUs (AMD EPYC).", "Together these used 55 vCPU-minutes."]}}